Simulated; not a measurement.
{"formula": "HoHSe", "space_group": "P-6m2", "property": "orbital make-up of the electronic states", "method": {"name": "r²SCAN, with Löwdin's projections of the states", "program": "our DFT code", "known_error": "In our tests on 61 crystals, our DFT code and VASP agreed within 0.05 eV on a centre and 1 point on a share nine times in ten, but another choice of orbitals often changes a share by 10 to 60% of itself, and typically moves a centre by 0.1 eV, or by 0.3 for an early metal's d and 0.7 for a metal's p."}, "notes": ["Our DFT code projects the states on free atoms' orbitals, made orthogonal by Löwdin's method, and our own script averages over energy, so counts and shares are approximate.", "A shell's centre is the mean energy of the middle 80% of its filled states, over all its element's atoms, and its marks are the means around their 10% and 90% points. Its count includes its share of the bonds, so a formally empty shell has one too.", "Energies are from the valence-band top, and states are counted down to −12 eV, or −17 for Ho 5d and Se 4p. A shell may have gaps between its marks, so its centre is a mean and needn't be a level. Weight in a distant band can pull a mark far out, and the centre too.", "The shares of the highest filled and the lowest empty state are means over any states that are degenerate with them. Those within 0.3 eV can differ, since a flatter band nearby can outweigh that state.", "The rest of the states lies in shells that aren't named, such as most elements' outer s, or in no orbital, as between the atoms. Most metals' empty p shells aren't projected on, so their neighbours' counts and shares take in part of that weight.", "The d shell of Ho is wide enough to take in part of the neighbours' states, so its weight in the filled states can be too high.", "These states are calculated without spin–orbit coupling, which would split Se 4p.", "The remaining notes are on the crystal's structure and ground state.", "Ho is calculated as trivalent, with its 4f electrons held in the core, so their moment and levels are left out. Its PAW file is pslibrary's, regenerated with an added f projector that was set by agreement with VASP.", "The gap in r²SCAN is usually too narrow, but the 4f levels that are left out, above all Pr's and Tb's, can really lie inside a wide gap, and make the real one narrower still."], "caution": "The crystal's structure or ground state is in some doubt; see the notes after the results.", "structure": {"cell": {"a": 3.803, "c": 3.885}, "sites": [["Ho", "1a", 0, 0, 0], ["H", "1c", "1/3", "2/3", 0], ["Se", "1f", "2/3", "1/3", 0.5]], "relaxed_in": "r²SCAN", "starting_structure": "a calculated one from the Materials Project"}, "values": {"filled_shells": {"Ho 5d": {"electrons_per_atom": 2.0, "centre_eV": null, "lower_mark_eV": null, "upper_mark_eV": -1.5}, "H 1s": {"electrons_per_atom": 1.2, "centre_eV": -3.42, "lower_mark_eV": -5.2, "upper_mark_eV": -1.4}, "Se 4p": {"electrons_per_atom": 4.6, "centre_eV": -2.63, "lower_mark_eV": -4.7, "upper_mark_eV": -1.4}}, "shares_within_0.3_eV_of_the_valence_band_top_percent": {"Se 4p": 46, "H 1s": 39, "Ho 5d": 13, "the rest": 1}, "shares_within_0.3_eV_of_the_conduction_band_bottom_percent": {"Ho 5d": 62, "H 1s": 11, "Se 4p": 2, "the rest": 25}, "shares_of_the_highest_filled_state_percent": {"Se 4p": 48, "H 1s": 42, "Ho 5d": 8, "the rest": 1}, "shares_of_the_lowest_empty_state_percent": {"Ho 5d": 65, "H 1s": 10, "the rest": 25}}, "ground_state": {"method": "r²SCAN", "program": "our DFT code", "energy_above_hull_meV_per_atom": 0, "magnetic_order_without_4f_moments": "none"}, "notes_on_the_results": {"notes": ["Part of Ho 5d lies far down, among the s bands, which pull its lower mark down to −9.3 eV, and can pull its centre too, which comes out at −3.14 eV, so neither is given as a value.", "The remaining notes are on the crystal's structure and ground state.", "Learned potentials relaxed some other structures of this formula and put them higher, and DFT didn't calculate them, so one may still be lower."]}, "run_times": {"this_property": ["Our DFT code, r²SCAN single point with density of states (3 atoms, 448 k-points, 4,046-point k-mesh for the density of states): 7 s on 4 vCPUs (AMD EPYC)."]}}